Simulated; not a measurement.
{"series": "The residual resistivity of amorphous Li–Al", "what_changes": "the share of Al", "about": "These values are gathered from the members' own records, and the series may have further members that aren't given here. A pair of members is compared in the methods that have both. The methods disagree on it if two put it in opposite orders, each by more than any stated margin, and it's otherwise too close to tell if one is within that margin. Signs are counted likewise. A percentage is null where the mean size is within the margin. Agreement between methods doesn't show that they're right.", "quantities": [{"quantity": "the residual resistivity, in µΩ·cm", "methods_and_checks": ["The Kubo–Greenwood formula on plane-wave DFT in VASP, with our own extrapolation from an added scattering rate η to none, in three glasses of about 140 atoms that a learned potential quenched, with their atoms at rest after relaxations by a learned potential and then PBEsol. The cells' scatter leaves a value unsure by several per cent or more, in all the methods alike, so close members' order is unsure. We haven't tested the size of the glass's cell, or the speed of its quench. This method missed its lab check on glasses. r²SCAN (or PBEsol, for one with moments) was off by a factor of 1.5 on average, where our limit for passing is 1.35, against the measured resistivities of 14 amorphous alloys of transition metals with Si, Al or N. It was too low for 12 of them, and sevenfold too low for the richest in Si. It also put two of Ti with Si in the wrong order, among three pairs that differ only in composition. All were of two elements, only one had N, and none had Cu, Ru, Rh, Ir, B, C, O or two transition metals."], "members": [{"member": "50.0 at.% Al", "r²SCAN": 153.0, "PBEsol": 138.0, "LDA": 138.0}, {"member": "75.0 at.% Al", "r²SCAN": 49.3, "PBEsol": 45.4, "LDA": 45.5}], "agreement": {"margin": 10.0, "all methods": {"on_each_member's_sign": {"agree": 2, "disagree": 0}, "on_each_pair's_order": {"agree": 1, "disagree": 0}}, "PBEsol against r²SCAN": {"on_each_member's_sign": {"agree": 2, "disagree": 0}, "on_each_pair's_order": {"agree": 1, "disagree": 0}, "mean_difference": -9.45, "mean_absolute_difference_as_percent_of_the_mean_size": 9.3, "mean_absolute_difference_in_changes_between_members_as_percent_of_their_mean_size": 10.7}, "LDA against r²SCAN": {"on_each_member's_sign": {"agree": 2, "disagree": 0}, "on_each_pair's_order": {"agree": 1, "disagree": 0}, "mean_difference": -9.4, "mean_absolute_difference_as_percent_of_the_mean_size": 9.3, "mean_absolute_difference_in_changes_between_members_as_percent_of_their_mean_size": 10.8}}}]}